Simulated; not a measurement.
{"formula": "Ag2W2O7", "space_group": "P-1", "property": "point defect", "of": {"defect": "Nb on W's site", "site": ["W", "2i", 0.2254, 0.7906, 0.046]}, "method": {"name": "DD-RSH-CAM supercell at one k-point, with the atoms held where r²SCAN left them after a search in PBEsol, and corrected for its size", "program": "VASP 6.6.1, with our DFT code for the band gap and the permittivities, and pydefect 0.10.1 for the correction", "known_error": "Four deep acceptors' levels were 0.4 to 1.2 eV deeper than measured."}, "notes": ["Charges from +1 to −1 were calculated, in a supercell of 88 atoms whose images lie 10.1 Å apart. There, at one mean-value k-point, away from Γ, VASP relaxed eleven defect structures with PBEsol, and then, with r²SCAN, the best at each charge that the defect held. A relaxation stops, often at its first step in the second functional, once it is predicted to gain under 4 meV more in the first or 8 meV in the second, and that gain is counted. One that runs out of steps may have up to 50 meV left. The size correction (after Kumagai and Oba) uses a static permittivity of 10 to 21 by axis. Of two sites it is on the one that is lowest at a charge of −1, by 0.02 eV in PBEsol. Its other charges were started only there, and on another site its levels may differ.", "Where Nb has a partly filled d or f shell, its levels are less sure, since its structures and spins come from semilocal functionals, and a hybrid too can misplace such a shell.", "This Nb has no valence electron left to give once the defect's charge is −1, so at +1 the further holes are on the host's atoms. Only the nearest neighbours are listed, so longer bonds may be left out.", "The remaining notes are on the crystal's structure and ground state.", "r²SCAN puts Cu's and Ag's filled d levels too high, so such a compound's gap is typically 0.8 to 1.5 eV too narrow, and can close."], "caution": "Some of these results are doubtful; see the notes after them.", "structure": {"cell": {"a": 6.014, "b": 7.084, "c": 7.605, "alpha": 72.55, "beta": 85.53, "gamma": 76.52}, "sites": [["Ag", "2i", 0.2212, 0.2132, 0.2452], ["Ag", "2i", 0.2237, 0.835, 0.539], ["W", "2i", 0.2321, 0.2465, 0.7239], ["W", "2i", 0.2254, 0.7906, 0.046], ["O", "2i", 0.0733, 0.7865, 0.2954], ["O", "2i", 0.1075, 0.1426, 1.0018], ["O", "2i", 0.1654, 0.5052, 0.6983], ["O", "2i", 0.2771, 0.5361, 0.0686], ["O", "2i", 0.2987, 0.9016, 0.8046], ["O", "2i", 0.3424, 0.2271, 0.5051], ["O", "2i", 0.482, 0.816, 0.1536]], "relaxed_in": "r²SCAN", "starting_structure": "a measured one from the Crystallography Open Database"}, "values": {"host_band_gap_eV": 3.98, "stable_charges": [1, -1], "further_charges_may_be_stable": true, "transition_levels": [{"charges": "+1/-1", "above_valence_band_eV": 0.97, "below_conduction_band_eV": 3.01}]}, "ground_state": {"method": "r²SCAN", "program": "our DFT code", "energy_above_hull_meV_per_atom": 0, "magnetic_order": "none"}, "notes_on_the_results": {"notes": ["VASP then ran DD-RSH-CAM on three of the defect's structures and on the perfect cell, with the atoms held. Those are the states that were stable in r²SCAN or might become so, with any other spin that lay lowest in PBEsol but that neither of the two could hold, and the hybrid hasn't tested any other charge. The valence-band top is the perfect cell's highest level, moved by r²SCAN's step from its k-point to the true top, and the gap of 4.0 eV is DD-RSH-CAM's by our DFT code. These values leave out spin–orbit coupling, which narrows the ground state's gap by 0.03 eV. DD-RSH-CAM's share of exact exchange falls from 100% at short range to 20% at long range, which is the inverse of the crystal's electronic permittivity, and is half way between at 0.3 Å. Where a band edge is made of d levels whose shell isn't full, DD-RSH-CAM's gap can be far too wide: by 1 to 3 eV in the monoxides from MnO to NiO (Liu et al., 2020, J. Phys.: Condens. Matter 32, 015502). In our tests it is 0.7 eV too wide in TiO₂, whose shell is empty, and in LiCoO₂, whose cobalt has no moment, it is 6.5 eV where HSE06 gives 4.2.", "As the Fermi level rises through the gap, the defect's charge goes from +1 to −1. (+1/−1) lies 0.97 eV above the valence-band top and 3.01 eV below the conduction-band bottom. It takes more than one electron at once, but there the charge 0 lies 0.07 eV higher, so near that a negative U isn't shown.", "Counting from the valence-band top, the study from r²SCAN's energies, in HSE06's gap of 2.9 eV, has (0/−1) at 0.58 eV. That puts (0/−1) 2.28 eV below HSE06's conduction-band bottom. That study's energy at a charge of 0 isn't plain r²SCAN's, whose self-interaction tends to spread a carrier. The trapped hole's energy is taken from its orbital, as calculated in the same structure without that carrier.", "At a charge of −1, it has 5 O at 1.77 to 2.15 Å, where W had 5 O at 1.71 to 2.04 Å. At a charge of +1, it has 6 O at 1.87 to 2.10 Å, where W had 5 O at 1.71 to 2.04 Å, and lies 0.4 Å off the site, and one O atom has moved 1.0 Å off its site, and two O have formed a bond of 1.49 Å.", "At a charge of 0, DD-RSH-CAM leaves a force of 1.0 eV/Å, net of any in the perfect cell, on an atom of a localised state that misses being stable by 0.07 eV, so that state might gain up to some tenths of an eV by relaxing. With self-interaction taken out, the study in r²SCAN traps a hole 0.58 eV from the valence-band top, at a charge of 0. Methods can differ by half an eV or more on such a carrier, even on one structure.", "No starting structure put a second hole into the first one's distortion, so a state with two may lie lower than any here, which would deepen its level or add one.", "The remaining notes are on the crystal's structure and ground state.", "The crystal's relaxation moved far from the starting structure."]}, "run_times": {"this_property": ["Our DFT code, r²SCAN DFPT permittivity and Born charges with their ground state (22 atoms, 60 k-points, further k-points of its own for the field's response): 8 s on one H100 GPU.", "Our DFT code, RPA@r²SCAN dielectric matrix at one q-point with its ground state (22 atoms, 2 k-points, 1,254 empty bands, 150 eV screening cutoff): 21 s on 16 vCPUs (AMD EPYC).", "Our DFT code, DD-RSH-CAM single point (22 atoms, 36 k-points): 2.2 min on 16 vCPUs (AMD EPYC).", "Our DFT code, DD-RSH-CAM's screened stand-in single point with band energies (22 atoms, 36 k-points, bands at 1 k-point): 5.0 min on 16 vCPUs (AMD EPYC).", "Our DFT code, r²SCAN single point (22 atoms, 36 k-points): 13 s on 4 vCPUs (Intel Xeon 6975P-C).", "Our DFT code, HSE06 single point with band energies (22 atoms, 36 k-points, bands at 1 k-point): 2.8 min on 16 vCPUs (AMD EPYC).", "Our DFT code, r²SCAN single point with band energies (22 atoms, 72 k-points, bands at 4 k-points): 19 s on 4 vCPUs (AMD EPYC 9R45).", "Our DFT code, r²SCAN DFPT Γ-point phonons, permittivity and Born charges with their ground state (22 atoms, 60 k-points, further k-points of its own for the field's response): 10 s on one H100 GPU.", "pydefect, finite-size charge corrections, 24 runs: 2 to 6 s each on 4 vCPUs (AMD EPYC), summing to 78 s.", "Its runs, timed or not, include those on the perfect crystal, and the semilocal search for the defect's structures."]}}